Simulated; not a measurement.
{"formula": "MnInF5", "space_group": "Immm", "property": "effective masses", "method": {"name": "r²SCAN+U without spin–orbit coupling or phonons, as the bare bands' conductivity masses, averaged over each edge's carriers at 300 K", "program": "The DFT code and BoltzTraP2 26.3.1"}, "notes": ["A carrier's mass is the harmonic mean over directions.", "The distance to the next band is the least at one k-point, among the states within 0.1 eV of the edge.", "The masses are averaged over magnetic domains.", "Spin–orbit coupling on its heavy atoms can change the masses markedly.", "The moments are held in their order, which a real crystal may have lost at 300 K. Another order, even of nearly the same energy, can halve or double a heavy mass.", "These masses can depend strongly on the U, and with the same U two codes differed by a quarter in one of our tests. Real carriers in such a crystal may hop as small polarons, which are left out.", "The remaining notes are on the crystal's structure and ground state.", "In our tests on five chlorides and bromides, the gap in r²SCAN with a U was up to 1.5 eV too narrow. We have tested no fluoride, whose gap may be several eV too narrow.", "r²SCAN+U can choose the wrong magnetic order, or give one to a crystal that really has none."], "caution": "Some of these results are doubtful; see the notes after them.", "values": {"electron_mass_mₑ": 0.52, "electron_masses_by_direction_mₑ": {"along a": 0.51, "along b": 0.53, "along c": 0.53}, "electron_density_of_states_mass_mₑ": 0.52, "effective_density_of_conduction_states_at_300_K_per_cm3": 9.4e+18, "distance_to_the_next_conduction_band_of_its_spin_eV": 2.24, "hole_mass_mₑ": 4.3, "hole_masses_by_direction_mₑ": {"along c": 2.1, "along b": 6.4, "along a": 16}, "hole_density_of_states_mass_mₑ": 6.3, "effective_density_of_valence_states_at_300_K_per_cm3": 3.9e+20, "distance_to_the_next_valence_band_of_its_spin_eV": 1.18}, "structure": {"cell": {"a": 4.033, "b": 6.655, "c": 8.089}, "sites": [["Mn", "2a", 0, 0, 0], ["In", "2c", 0.5, 0.5, 0], ["F", "2d", 0.5, 0, 0.5], ["F", "4h", 0, 0.3113, 0.5], ["F", "4i", 0, 0, 0.2436]], "relaxed_in": "r²SCAN+U (U = 1.7 eV on Mn)", "starting_structure": "a guess, made by putting other elements into a known structure and scaling its cell"}, "ground_state": {"method": "r²SCAN+U", "program": "dft", "energy_above_hull_meV_per_atom": 82, "magnetic_order": "antiferromagnetic"}, "notes_on_the_results": {"notes": ["The magnetic cell is twice as large as the crystal's primitive cell. That folds the bands, so the next band can be the same one, brought from another wavevector.", "The remaining notes are on the crystal's structure and ground state.", "Another structure of this formula, one built by analogy in space group Cmcm, lies 9 meV per atom below the crystal."], "on_the_method": {"known_error": "We have no test on magnets or on bands as narrow as its holes', whose masses depend strongly on the functional and the U, and whose real carriers often hop as small polarons."}}, "run_times": {"this_property": ["r²SCAN+U single point with band energies, 5 runs (14 atoms, 180 k-points, spin-polarised): from 9 s (bands at 78 k-points) to 43 s (bands at 320 k-points) on 16 vCPUs (AMD EPYC), summing to 2.1 min.", "BoltzTraP2, band interpolation and Boltzmann transport (14 atoms, 4 bands, 412 irreducible k-points): 4 s on 4 vCPUs (AMD EPYC).", "Together these used 34 vCPU-minutes."]}}